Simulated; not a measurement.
{"formula": "RbIrWO6", "space_group": "Imma", "property": "magnetic ordering temperature, exchange couplings and magnons", "method": {"name": "r²SCAN linear response, with a classical Monte Carlo", "program": "The DFT code and UppASD 6.0.2"}, "notes": ["These values belong to the calculated collinear order, which may well not be the real one, and another order would have others.", "The spins are turned slightly, with all the electrons free to relax, and the energy is mapped on E = −Σ J e·e over pairs of unit vectors, so a positive J favours parallel spins.", "The Curie–Weiss temperature is much rougher than an ordering temperature, and can have the wrong sign where couplings compete.", "A coupling's neighbours are the number of such pairs that an atom of its first site has, on average.", "The values leave out spin–orbit coupling.", "The remaining notes are on the crystal's structure and ground state.", "Without a U, r²SCAN can turn an insulating oxide or halide with moments into a metal.", "The magnetic orders were compared without spin–orbit coupling, which is strong on Ir, and can change which is lowest.", "r²SCAN can give a metal moments that are too large, or that the real one lacks, and can choose the wrong order."], "caution": "Some of these results are doubtful; see the notes after them.", "structure": {"cell": {"a": 7.079, "b": 7.287, "c": 10.239}, "sites": [["Rb", "4e", 0, 0.25, 0.6179], ["Ir", "4c", 0.25, 0.25, 0.25], ["W", "4a", 0, 0, 0], ["O", "4e", 0, 0.25, 0.3222], ["O", "4e", 0, 0.25, 0.9379], ["O", "16j", 0.1909, 0.0605, 0.1222]], "relaxed_in": "r²SCAN", "starting_structure": "a calculated one from the Alexandria database"}, "values": {"neel_temperature_K": 98, "mean_field_temperature_K": 200, "curie_weiss_temperature_K": -6.2, "model_keeps_the_order": true, "magnon_bandwidth_meV": 97, "fastest_magnon_speed_km_per_s": 35, "mean_spins_with_what_they_induce_μB": {"Ir": 1.66}, "chief_couplings": [{"pair": "Ir–Ir", "distance_Å": 3.54, "neighbours": 2, "spins": "opposed", "J_meV": -13.6}, {"pair": "Ir–Ir", "distance_Å": 7.08, "neighbours": 2, "spins": "parallel", "J_meV": 10.1}, {"pair": "Ir–Ir", "distance_Å": 7.21, "neighbours": 4, "spins": "parallel", "J_meV": 1.7}, {"pair": "Ir–Ir", "distance_Å": 7.21, "neighbours": 4, "spins": "parallel", "J_meV": 0.1}, {"pair": "Ir–Ir", "distance_Å": 7.29, "neighbours": 2, "spins": "parallel", "J_meV": -1.4}, {"pair": "Ir–Ir", "distance_Å": 8.1, "neighbours": 4, "spins": "opposed", "J_meV": -0.34}, {"pair": "Ir–Ir", "distance_Å": 10.62, "neighbours": 2, "spins": "opposed", "J_meV": 1.2}]}, "ground_state": {"method": "r²SCAN", "program": "dft", "energy_above_hull_meV_per_atom": 55, "magnetic_order": "antiferromagnetic"}, "notes_on_the_results": {"notes": ["An oxide or a halide without a gap is often a false metal, whose couplings can be far from the real crystal's.", "In this calculation it is a metal.", "All of one atom's couplings add up to: Ir +51.7 meV. In such a sum each counts as positive where it favours this order. The model fades them out between 12 and 24 Å, and each sum is of the faded ones, though the chief couplings are given whole. In the model, parallel spins lie 27 meV per spin above this order, with the structure held.", "In the model this order is stable against every small turn, so no spiral, canting or other order lies lower.", "The magnons are from linear spin-wave theory without anisotropy. The long waves' speed in the slowest direction couldn't be settled. The higher magnons would be broadened by the electrons' spin flips.", "The response is on a k-mesh of 343 points, with a smearing of 0.1 eV. The DFT code warned that this smearing is too wide for a gap on that mesh, so the couplings may be far from those at 0 K.", "A metal's distant couplings converge slowly. In our test on 142 metals of up to 16 atoms, by the force theorem, a k-mesh 1.5 times as fine, with the couplings faded out by 36 Å, changed the mean-field temperature by a median 1%. It changed those stiffnesses and magnon speeds that we would give as values by a median 3%, and one in ten by over 14%, and it reversed the order's stability against small turns in 9 of the metals.", "The remaining notes are on the crystal's structure and ground state.", "The gap with spin–orbit coupling isn't given, since it didn't pass our checks."]}, "run_times": {"this_property": ["r²SCAN single point (18 atoms, 72 k-points, spin-polarised, light settings): 8 s on 16 vCPUs (Intel Xeon).", "r²SCAN single point with exchange couplings (18 atoms, 7×7×7 k-mesh, spin-polarised): 13 min on 16 vCPUs (Intel Xeon).", "UppASD, classical Heisenberg Monte Carlo temperature scan with the model's ground state and spin waves (2 spins and 426 couplings per cell, supercells of some thousands of spins): 3.7 min on 2 vCPUs (AMD EPYC).", "Together these used 3.8 vCPU-hours."]}}